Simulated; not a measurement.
{"formula": "Sc4ZrNi2Bi", "space_group": "I4/mcm", "property": "Bader charges", "method": {"name": "r²SCAN, with Bader's analysis of the density", "program": "our DFT code", "known_error": "In our tests on over 100 crystals, our DFT code's and VASP's mean charges of an element differed by 0.01 e in the median, and by about 0.3 e at most, in perchlorates, where our DFT code's match a calculation with all the electrons."}, "notes": ["A Bader charge is not an oxidation state: in a salt it's usually smaller, and in an alloy it also counts how the atoms share the space.", "Our own script averages the atoms' charges, and gives any maximum of the density on a bond between two like atoms of a non-metal or metalloid to those atoms.", "Electrons between the atoms, as in an electride, count as an atom's unless the density has a maximum there.", "The values leave out spin–orbit coupling."], "caution": "The crystal's structure or ground state is in some doubt; see the notes after the results.", "structure": {"cell": {"a": 6.963, "c": 13.539}, "sites": [["Sc", "16l", 0.1578, 0.6578, 0.1322], ["Zr", "4c", 0, 0, 0], ["Ni", "8h", 0.3643, 0.8643, 0], ["Bi", "4a", 0, 0, 0.25]], "relaxed_in": "r²SCAN", "starting_structure": "a calculated one, made by putting other elements into a structure from the Materials Project or the Crystallography Open Database and relaxing it with the learned potential PET-OMat"}, "values": {"mean_charges_e": {"Sc": 1.32, "Zr": 0.93, "Ni": -2.09, "Bi": -2.03}, "mean_basin_volumes_Å3": {"Sc": 14.2, "Zr": 17.9, "Ni": 24.4, "Bi": 40.7}}, "ground_state": {"method": "r²SCAN", "program": "our DFT code", "energy_above_hull_meV_per_atom": 50, "magnetic_order": "ferromagnetic", "kind_of_order_is_decided_in_this_method": false}, "notes_on_the_results": {"notes": ["The remaining notes are on the crystal's structure and ground state.", "The magnetic order is undecided, since no order with opposed spins was tried. DFT often gives a metal weak moments that the real one lacks, so this one's may not be real."]}, "run_times": {"this_property": ["Our DFT code, r²SCAN single point with Bader charges (16 atoms, 245 k-points, spin-polarised): 56 s on 16 vCPUs (AMD EPYC)."]}}